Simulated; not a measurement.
{"formula": "ThAl4C4", "space_group": "I4/m", "property": "electric field gradients and quadrupole couplings", "method": {"name": "r²SCAN", "program": "dft", "known_error": "In our tests on 74 crystals, 83 quadrupole couplings of various elements lay typically 10% from the measured ones, and within 25% four times in five, though small ones can be far off."}, "notes": ["The gradients are for atoms at rest. Vzz is the tensor's principal value of largest size. A coupling is the size of eQVzz/h, for the isotope's tabulated quadrupole moment Q (Stone, IAEA, INDC(NDS)-0833, 2021).", "Spin–orbit coupling is left out, which can move the gradients at and beside Th. In our tests it moved some heavy elements' by next to nothing, and Bi's in Bi₂Se₃ by over half.", "We haven't compared a gradient at Th with measurement, so the known error doesn't cover it."], "caution": "The crystal's structure or ground state is in some doubt; see the notes after the results.", "values": {"sites": {"Th": {"Vzz_1e21_V_per_m2": 8.05, "asymmetry": 0.0, "isotope": "229Th", "quadrupole_coupling_size_MHz": 605, "highest_NQR_line_MHz": 182}, "Al": {"Vzz_1e21_V_per_m2": 3.09, "asymmetry": 0.51, "Vzz_axis": "at right angles to c (towards a neighbouring C)", "isotope": "27Al", "quadrupole_coupling_size_MHz": 10.9, "highest_NQR_line_MHz": 3.14}, "C": {"Vzz_1e21_V_per_m2": 0.45, "asymmetry": 0.14}}}, "structure": {"cell": {"a": 8.223, "c": 3.333}, "sites": [["Th", "2a", 0, 0, 0], ["Al", "8h", 0.1798, 0.3584, 0], ["C", "8h", 0.2475, 0.5892, 0]], "relaxed_in": "r²SCAN", "starting_structure": "a calculated one from the Materials Project"}, "ground_state": {"method": "r²SCAN", "program": "dft", "energy_above_hull_meV_per_atom": 0, "magnetic_order": "none"}, "notes_on_the_results": {"notes": ["By Löwdin's projections, Al's p orbital along the axis of Vzz holds 0.47 electrons, and the two across it 0.56 each on average. These counts move charge from anions to cations, so they compare only between sites with like neighbours, and to about 0.03 electron. In our tests an imbalance of under 0.2 electron followed the gradient poorly.", "The remaining notes are on the crystal's structure and ground state.", "In r²SCAN, a gap as narrow as this crystal's is often half the real one, or less."]}, "run_times": {"this_property": ["r²SCAN single point with electric field gradients (9 atoms, 375 k-points): 8 s on 4 vCPUs (AMD EPYC).", "r²SCAN single point (9 atoms, 375 k-points): 8 s on 4 vCPUs (AMD EPYC).", "Together these used 64 vCPU-seconds."]}}